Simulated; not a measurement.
{"material": "amorphous Si₆₀La₂₄Al₁₆ oxynitride with 59% N", "nominal_atomic_percent": {"Al": 6.69, "La": 10.04, "N": 34.31, "O": 23.84, "Si": 25.11}, "how_its_cells_were_made": "The learned potential PET-MAD-S 1.6 cooled 6 melts of about 102 atoms (starting temperature 3600 to 4300 K) at 80 to 95 K/ps, with its pressure corrected to DFT's, to 45% of their starting temperature, and then to 300 K in a few ps. VASP, in r²SCAN+rVV10 without spin, then relaxed each glass's atoms and volume at 0 K. Springs kept the hot anions from pairing. So fast a quench leaves more disorder than a real glass has, and the composition may really crystallise or unmix.", "cell": "Number 3 of 6. One cell's values scatter about the glass's.", "atoms_in_the_cell": {"Al": 7, "La": 11, "N": 36, "O": 25, "Si": 26}, "structure": {"method": "A learned potential's quench, last relaxed in r²SCAN+rVV10 by our DFT code.", "cubic_cell_side_angstrom": 11.076, "positions_angstrom": {"Al": [[9.88, 7.36, 8.64], [9.28, 0.93, 3.38], [0.95, 8.62, 6.95], [5.25, 1.03, 6.9], [3.38, 9.64, 6.34], [3.4, 5.75, 1.83], [2.99, 6.47, 7.82]], "La": [[4.04, 3.89, 9.67], [1.28, 0.95, 9.25], [5.71, 4.97, 6.05], [0.96, 10.3, 3.95], [6.43, 7.5, 8.97], [3.0, 1.83, 1.9], [3.07, 8.88, 1.37], [9.49, 8.55, 1.6], [0.48, 2.38, 6.04], [7.84, 1.33, 9.04], [10.33, 3.66, 1.82]], "N": [[1.93, 3.0, 8.62], [9.45, 10.15, 3.52], [2.34, 0.16, 6.12], [8.83, 5.85, 8.94], [6.92, 8.6, 0.34], [8.27, 4.22, 6.44], [2.0, 5.73, 9.22], [0.87, 8.56, 2.43], [7.7, 9.18, 5.58], [2.15, 5.83, 6.28], [5.2, 1.83, 8.53], [9.68, 2.24, 4.68], [2.83, 8.39, 7.72], [10.54, 9.71, 6.05], [10.7, 10.35, 0.02], [6.44, 0.19, 4.13], [1.92, 6.47, 0.86], [0.01, 4.75, 10.39], [2.33, 6.28, 3.34], [6.74, 6.64, 4.19], [10.61, 6.16, 2.47], [4.63, 1.99, 5.37], [9.0, 3.31, 9.12], [11.0, 7.15, 7.22], [10.89, 7.58, 10.29], [10.95, 4.43, 7.51], [8.74, 4.79, 3.72], [7.51, 0.35, 0.6], [3.63, 0.03, 3.59], [3.96, 4.11, 1.19], [4.89, 7.0, 2.02], [9.25, 7.46, 4.68], [5.61, 2.07, 2.48], [4.36, 6.71, 5.02], [0.43, 9.69, 8.47], [5.09, 10.24, 6.46]], "O": [[7.67, 6.64, 1.77], [5.25, 8.93, 3.76], [10.96, 5.28, 5.05], [7.07, 0.67, 6.69], [7.07, 6.83, 6.77], [6.48, 2.97, 0.41], [1.82, 10.96, 1.5], [8.76, 4.49, 0.58], [0.72, 1.87, 0.31], [3.43, 10.72, 8.93], [2.05, 2.06, 4.24], [4.34, 8.34, 10.03], [6.02, 6.11, 10.75], [5.69, 10.68, 10.06], [6.25, 4.63, 2.6], [5.2, 10.35, 1.6], [8.97, 8.97, 8.37], [8.37, 2.11, 2.32], [9.83, 0.59, 7.96], [6.95, 2.98, 4.67], [3.69, 1.46, 10.72], [10.79, 1.01, 2.4], [2.01, 9.18, 10.36], [2.16, 8.43, 5.29], [4.62, 5.71, 8.04]], "Si": [[6.4, 10.2, 0.41], [5.16, 10.47, 3.28], [0.34, 0.43, 1.01], [7.65, 7.47, 5.41], [0.45, 5.76, 6.54], [9.31, 9.24, 4.93], [0.95, 4.34, 8.92], [9.15, 4.45, 7.82], [5.9, 1.84, 4.19], [3.21, 1.05, 4.94], [8.52, 3.47, 4.95], [10.04, 10.07, 7.68], [7.44, 5.61, 3.02], [0.36, 9.19, 10.1], [0.96, 6.25, 10.53], [2.69, 6.75, 4.94], [5.51, 3.61, 1.61], [9.31, 4.66, 10.16], [1.06, 6.88, 2.36], [7.07, 1.72, 1.42], [9.95, 6.03, 4.02], [6.28, 7.12, 0.92], [6.61, 10.45, 5.73], [5.22, 7.31, 3.72], [3.22, 9.09, 9.2], [4.56, 0.69, 9.58]]}}, "density": {"method": "The volume that VASP's r²SCAN+rVV10 gave after the learned potential's quench.", "known_error": "It was 4% from the measured density (root mean square) in 45 oxide glasses and dense films.", "g_per_cm3": 4.1}, "thermal_conductivity": {"method": "Calculated by the harmonic theory of Allen and Feldman, in r²SCAN+rVV10 without spin, by our plane-wave PAW DFT code. That relaxed the cell's atoms again at its volume, to 0.003 eV/Å, and found its force constants by perturbation theory, at 500 eV and Γ. They were interpolated to 4×4×4 wavevectors, with the long-ranged forces of the Born charges. A mode's diffusivity sums its couplings to the others by the heat flux, and we gave that sum's delta function a Gaussian's standard deviation of 1.4 meV, which is four spacings of the lower half of the modes. The modes have Bose–Einstein statistics, and the structure is frozen at every temperature. Anharmonicity, the long free paths of sound waves, any electrons' heat and a film's interfaces are left out.", "known_error": "It usually reads low, and it failed its check on films. For about 55 bulk oxide glasses at room temperature, it gave a median 0.8 of the measured value, and 0.65 to 1.1 for eight in ten. About a quarter of those were measured as diffusivities, which we multiplied by our own heat capacities. For 19 oxide and nitride films the median was 0.8 too, but that range was 0.5 to 1.6, and it predicted the changes between one laboratory's films no better than assuming none. In–Zn and In–Ga–Zn oxides read 0.45 to 0.75, and no oxide of Hf or Zr could be checked. Other temperatures are nearly unchecked, and the cold values can be much lower still, as Si₃N₄'s was at 100 K.", "at_300_k_w_per_m_k": 0.753, "along_x_y_and_z_at_300_k_w_per_m_k": [0.715, 0.75, 0.792], "by_temperature_w_per_m_k": {"100 K": 0.329, "150 K": 0.483, "200 K": 0.599, "250 K": 0.687, "300 K": 0.753, "400 K": 0.841, "500 K": 0.895, "600 K": 0.929}}, "dielectric_response": {"method": "Perturbation theory in r²SCAN+rVV10 by our DFT code, on a shifted 2×2×2 mesh, with the ions' part from the harmonic modes at Γ. One soft mode can dominate that part in a cell.", "known_error": "These weren't themselves checked against measurements. In 356 oxide cells both constants were a median 2% above those of a method in VASP, whose static constant erred by about 25% against measured oxides. That one was 1.6 to 1.8 times too high for five of nine films with much La or Zr, and only 0.4 to 0.6 of the four highest measured constants, those of Nb₂O₅, SrTa₂O₆, LaLuO₃ and a bismuth borate.", "electronic_dielectric_constant": 4.01, "static_dielectric_constant": 13.3, "mean_born_charges_e": {"Al": 2.72, "La": 4.02, "N": -2.51, "O": -2.16, "Si": 3.12}}, "run_times": ["r²SCAN+rVV10 relaxation, perturbation theory with a field and Allen–Feldman sums in our DFT code (105 atoms): 469 s on 16 vCPUs (AMD EPYC)."]}